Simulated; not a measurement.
{"formula": "Rb2TaNiS4", "space_group": "Fddd", "property": "orbital make-up of the electronic states", "method": {"name": "r²SCAN+rVV10, with Löwdin's projections of the states", "program": "our DFT code", "known_error": "In our tests on 61 crystals, our DFT code and VASP agreed within 0.05 eV on a centre and 1 point on a share nine times in ten, but another choice of orbitals often changes a share by 10 to 60% of itself, and typically moves a centre by 0.1 eV, or by 0.3 for an early metal's d and 0.7 for a metal's p."}, "notes": ["Our DFT code projects the states on free atoms' orbitals, made orthogonal by Löwdin's method, and our own script averages over energy, so counts and shares are approximate.", "A shell's centre is the mean energy of the middle 80% of its filled states, over all its element's atoms, and its marks are the means around their 10% and 90% points. Its count includes its share of the bonds, so a formally empty shell has one too.", "Energies are from the valence-band top, and states are counted down to −12 eV, or −17 for Rb 4p, Ta 5d and S 3p. A shell may have gaps between its marks, so its centre is a mean and needn't be a level. Weight in a distant band can pull a mark far out, and the centre too.", "The shares of the highest filled and the lowest empty state are means over any states that are degenerate with them. Those within 0.3 eV can differ, since a flatter band nearby can outweigh that state.", "The rest of the states lies in shells that aren't named, such as most elements' outer s, or in no orbital, as between the atoms. Most metals' empty p shells aren't projected on, so their neighbours' counts and shares take in part of that weight.", "These states are calculated without spin–orbit coupling, which would split Rb 4p and Ta 5d.", "The remaining notes are on the crystal's structure and ground state.", "r²SCAN's large moments can open a gap in a chalcogenide or pnictide of Fe, Co or Ni that is really a metal, as FeSe is, though a real gap may also be over twice as wide.", "r²SCAN+rVV10 can choose the wrong magnetic order, or give one to a crystal that really has none."], "caution": "The crystal's structure or ground state is in some doubt; see the notes after the results.", "values": {"filled_shells": {"Rb 4p": {"electrons_per_atom": 6.0, "centre_eV": -11.23, "lower_mark_eV": -11.3, "upper_mark_eV": -11.1}, "Ni 3d": {"electrons_per_atom": 8.7, "centre_eV": -1.8, "lower_mark_eV": -4.1, "upper_mark_eV": -0.3}, "Ta 5d": {"electrons_per_atom": 3.9, "centre_eV": null, "lower_mark_eV": null, "upper_mark_eV": -1.2}, "S 3p": {"electrons_per_atom": 4.7, "centre_eV": -3.2, "lower_mark_eV": -4.6, "upper_mark_eV": -1.3}}, "shares_within_0.3_eV_of_the_valence_band_top_percent": {"Ni 3d": 65, "S 3p": 29, "Ta 5d": 3, "the rest": 3}, "shares_within_0.3_eV_of_the_conduction_band_bottom_percent": {"Ni 3d": 68, "S 3p": 23, "Ta 5d": 5, "the rest": 5}, "shares_of_the_highest_filled_state_percent": {"Ni 3d": 55, "S 3p": 40, "Ta 5d": 2, "the rest": 3}, "shares_of_the_lowest_empty_state_percent": {"Ni 3d": 77, "S 3p": 15, "Ta 5d": 1, "the rest": 7}, "other_spins_edge_below_the_valence_band_top_eV": 0.38, "other_spins_edge_above_the_conduction_band_bottom_eV": 1.37, "top_and_bottom_have_opposite_spins": false}, "structure": {"origin_choice": 2, "cell": {"a": 5.55, "b": 13.185, "c": 23.783}, "sites": [["Rb", "16g", 0.125, 0.125, 0.4475], ["Ni", "8a", 0.125, 0.125, 0.125], ["Ta", "8b", 0.125, 0.125, 0.625], ["S", "32h", 0.1252, 0.2788, 0.3204]], "relaxed_in": "r²SCAN+rVV10", "starting_structure": "a calculated one from the Alexandria database"}, "ground_state": {"method": "r²SCAN+rVV10", "program": "our DFT code", "energy_above_hull_meV_per_atom": 27, "magnetic_order": "ferromagnetic", "kind_of_order_is_decided_in_this_method": false}, "notes_on_the_results": {"notes": ["Part of Ta 5d lies far down, among the s bands, which pull its lower mark down to −9.7 eV, and can pull its centre too, which comes out at −3.73 eV, so neither is given as a value.", "The highest energy at which Rb 4p holds most of the states is −11.07 eV, and the next band begins 5.50 eV above that.", "The remaining notes are on the crystal's structure and ground state.", "The magnetic order is undecided, since the lowest states are too close to rank with confidence."]}, "run_times": {"this_property": ["Our DFT code, r²SCAN+rVV10 single point with density of states (16 atoms, 6×6×6 k-mesh, 11×11×11 k-mesh for the density of states, spin-polarised): 4.4 min on 16 vCPUs (Intel Xeon)."]}}